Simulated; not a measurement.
{"formula": "C14H8N2O2", "space_group": "P2_1/c", "property": "band gap", "method": {"name": "HSE06, without phonons or spin–orbit coupling, but for the values that name the coupling", "program": "dft", "known_error": ""}, "notes": ["HSE06's band edges were sought on its k-mesh, at points where the ground state's bands lie at or near their edges, and where its own levels pointed to a narrower gap. So a place that symmetry doesn't fix is usually taken from those bands, and is only rough.", "Coordinates of k are in the reciprocal axes of the conventional cell."], "structure": {"cell": {"a": 4.572, "b": 16.033, "c": 8.037, "beta": 120.59}, "sites": [["C", "4e", 0.0284, 0.1971, 0.2993], ["C", "4e", 0.0838, 0.1584, 0.4696], ["C", "4e", 0.1461, 0.0267, 0.0459], ["C", "4e", 0.1347, 0.5978, 0.0315], ["C", "4e", 0.2443, 0.676, 0.3804], ["C", "4e", 0.4047, 0.578, 0.212], ["C", "4e", 0.465, 0.6149, 0.3845], ["H", "4e", 0.0938, 0.5689, 0.8997], ["H", "4e", 0.2037, 0.2447, 0.3086], ["H", "4e", 0.3054, 0.1758, 0.606], ["H", "4e", 0.2796, 0.705, 0.511], ["O", "4e", 0.3434, 0.0208, 0.242], ["N", "4e", 0.245, 0.0802, 0.9632]], "relaxed_in": "r²SCAN+rVV10", "starting_structure": "a measured one from the Crystallography Open Database"}, "values": {"band_gap_eV": 3.28, "gap_type": "indirect", "valence_top_at": "zone-boundary point k = (0.5, 0, 0)", "conduction_bottom_at": "near k = (0.01, 0, 0.39)", "least_direct_gap_eV": 3.5, "least_direct_gap_at": "near k = (0.39, 0, 0)", "band_gap_with_spin_orbit_eV": 3.28}, "ground_state": {"method": "r²SCAN+rVV10", "program": "dft", "energy_above_hull_meV_per_atom": 266, "band_gap_eV": 2.65, "magnetic_order": "none"}, "notes_on_the_results": {"notes": ["Spin–orbit coupling doesn't change the gap in r²SCAN on this structure, and so is taken not to change HSE06's."]}, "run_times": {"this_property": ["HSE06 single point with band energies (52 atoms, 20 k-points, bands at 8 k-points): 50 s on 32 vCPUs (Intel Xeon).", "r²SCAN single point, 2 runs (52 atoms): 13 s (20 k-points) and 20 s (80 k-points) on 16 vCPUs (Intel Xeon).", "r²SCAN single point with band energies, 3 runs (52 atoms, 20 k-points): from 11 s (bands at 10 k-points) to 29 s (bands at 68 k-points) on 16 vCPUs (Intel Xeon), summing to 63 s.", "r²SCAN+SOC single point with band energies (52 atoms, 20 k-points, with a search for the band edges over many further k-points): 16 s on 16 vCPUs (Intel Xeon).", "Together these used 57 vCPU-minutes.", "Of these, the runs added for a study of the band edges with spin–orbit coupling (methods run: r²SCAN, r²SCAN+SOC) used 30 vCPU-minutes.", "A calculation may also rest on runs that weren't added for it."]}}